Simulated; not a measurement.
{"formula": "Sr2AuSb", "space_group": "Fm-3m", "property": "effective masses", "method": {"name": "r²SCAN+rVV10 without spin–orbit coupling or phonons, as the bare bands' conductivity masses, averaged over each edge's carriers at 300 K", "program": "The DFT code and BoltzTraP2 26.3.1", "known_error": "In our tests against HSE06 with spin–orbit coupling, r²SCAN's mean masses were 8% off for the electrons of 12 semiconductors and 13% off for the holes of nine, which were mostly too light."}, "notes": ["The distance to the next band is the least at one k-point, among the states within 0.1 eV of the edge.", "Spin–orbit coupling on its heavy atoms can change the masses markedly.", "Coordinates of k are in the reciprocal axes of the conventional cell.", "The remaining notes are on the crystal's structure and ground state.", "Without spin–orbit coupling, a narrow gap in r²SCAN+rVV10 of a compound of Sb, Te, Hg or Tl can be too wide as well as too narrow.", "With spin–orbit coupling a gap in r²SCAN+rVV10 is usually too narrow, so it needn't be nearer the real one than the gap without."], "values": {"electron_mass_mₑ": 0.18, "electron_density_of_states_mass_mₑ": 1.2, "effective_density_of_conduction_states_at_300_K_per_cm3": 3.5e+19, "conduction_bottom_at": "near k = (0.4, 0, 0)", "distance_to_the_next_conduction_band_eV": 0.88, "hole_mass_mₑ": 0.19, "hole_density_of_states_mass_mₑ": 0.98, "effective_density_of_valence_states_at_300_K_per_cm3": 2.4e+19, "valence_top_at": "L", "distance_to_the_next_valence_band_eV": 1.02}, "structure": {"cell": {"a": 7.834}, "sites": [["Sr", "8c", 0.25, 0.25, 0.25], ["Au", "4a", 0, 0, 0], ["Sb", "4b", 0.5, 0.5, 0.5]], "relaxed_in": "r²SCAN+rVV10", "starting_structure": "a calculated one from the Materials Project"}, "ground_state": {"method": "r²SCAN+rVV10", "program": "dft", "energy_above_hull_meV_per_atom": 16, "magnetic_order": "none"}, "run_times": {"this_property": ["r²SCAN+rVV10 single point with band energies, 6 runs (4 atoms, 6×6×6 k-mesh): from 8 s (bands at 22 k-points) to 18 s (bands at 254 k-points) on 4 vCPUs (AMD EPYC), summing to 80 s.", "BoltzTraP2, band interpolation and Boltzmann transport (4 atoms, 4 bands, 584 irreducible k-points): 24 s on 4 vCPUs (AMD EPYC).", "Together these used 6.9 vCPU-minutes."]}}